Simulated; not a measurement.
{"formula": "MgGaAlO4", "space_group": "P4_122", "property": "Bader charges", "method": {"name": "r²SCAN, with Bader's analysis of the density", "program": "our DFT code", "known_error": "In our tests on over 100 crystals, our DFT code's and VASP's mean charges of an element differed by 0.01 e in the median, and by about 0.3 e at most, in perchlorates, where our DFT code's match a calculation with all the electrons."}, "notes": ["Sites are numbered by element in the order of the structure's list, and are given only where an element's atoms differ by 0.05 e or more.", "A Bader charge is not an oxidation state: in a salt it's usually smaller, and in an alloy it also counts how the atoms share the space.", "Our own script averages the atoms' charges, and gives any maximum of the density on a bond between two like atoms of a non-metal or metalloid to those atoms.", "The remaining notes are on the crystal's structure and ground state.", "The gap in r²SCAN is typically 20 to 30% too narrow, by our tests."], "caution": "The crystal's structure or ground state is in some doubt; see the notes after the results.", "structure": {"cell": {"a": 5.811, "c": 8.202}, "sites": [["Mg", "4c", 0.2501, 0.2501, 0.375], ["Ga", "4a", 0, 0.2557, 0], ["Al", "4b", 0.5, 0.2559, 0], ["O", "8d", 0.0301, 0.258, 0.7579], ["O", "8d", 0.2581, 0.4798, 0.9835]], "relaxed_in": "r²SCAN", "starting_structure": "a calculated one from the Open Quantum Materials Database"}, "values": {"mean_charges_e": {"Mg": 1.75, "Ga": 1.99, "Al": 2.59, "O": -1.58}, "charges_of_unlike_sites_e": {"O1": -1.53, "O2": -1.63}, "mean_basin_volumes_Å3": {"Mg": 5.1, "Ga": 6.9, "Al": 3.2, "O": 13.5}}, "ground_state": {"method": "r²SCAN", "program": "our DFT code", "energy_above_hull_meV_per_atom": 30, "magnetic_order": "none"}, "notes_on_the_results": {"notes": ["The remaining notes are on the crystal's structure and ground state.", "The crystal lies 30 meV per atom above another structure of this formula, one from OQMD in space group P4_122 too but with its atoms arranged differently."]}, "run_times": {"this_property": ["Our DFT code, r²SCAN single point with Bader charges (28 atoms, 150 k-points): 44 s on 4 vCPUs (AMD EPYC)."]}}